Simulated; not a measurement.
{"material": "amorphous Hf₅₂Si₂₆La₂₂ oxide", "nominal_atomic_percent": {"Hf": 17.99, "La": 7.61, "O": 65.4, "Si": 9.0}, "how_its_cells_were_made": "The learned potential PET-MAD-S 1.6 cooled 6 melts of about 100 atoms (starting temperature 4300 to 4500 K) at 94 to 98 K/ps, with its pressure corrected to DFT's, to 45% of their starting temperature, and then to 300 K in a few ps. VASP, in r²SCAN+rVV10 without spin, then relaxed each glass's atoms and volume at 0 K. Springs kept the hot anions from pairing. So fast a quench leaves more disorder than a real glass has, and the composition may really crystallise or unmix.", "cell": "Number 2 of 6. One cell's values scatter about the glass's.", "atoms_in_the_cell": {"Hf": 18, "La": 8, "O": 66, "Si": 9}, "structure": {"method": "A learned potential's quench, last relaxed in r²SCAN+rVV10 by our DFT code.", "cubic_cell_side_angstrom": 11.001, "positions_angstrom": {"Hf": [[3.84, 5.74, 0.55], [10.75, 0.69, 10.72], [2.0, 4.68, 8.32], [9.62, 8.66, 8.48], [9.79, 0.53, 6.92], [7.31, 7.59, 10.5], [10.19, 4.01, 3.0], [8.02, 3.31, 5.86], [1.33, 7.2, 3.34], [0.37, 3.06, 5.96], [6.49, 9.76, 8.04], [10.41, 6.26, 5.71], [1.6, 9.56, 8.89], [0.84, 9.9, 1.7], [5.31, 2.53, 10.78], [1.07, 9.72, 5.56], [7.84, 10.77, 0.8], [5.74, 7.58, 2.37]], "La": [[5.8, 3.09, 3.18], [7.58, 9.34, 4.35], [0.1, 6.23, 10.9], [3.51, 1.31, 6.4], [2.05, 2.68, 1.99], [4.2, 8.09, 5.95], [9.02, 3.52, 9.33], [4.2, 10.03, 0.21]], "O": [[2.64, 0.53, 8.6], [7.15, 8.78, 1.52], [5.58, 2.6, 6.54], [6.93, 6.28, 1.09], [9.57, 2.0, 5.37], [8.84, 1.25, 10.66], [5.01, 6.56, 10.03], [9.08, 4.89, 0.31], [0.65, 0.92, 1.59], [6.78, 4.66, 4.88], [3.57, 1.33, 10.92], [6.74, 3.62, 0.8], [4.15, 3.76, 0.89], [7.96, 0.13, 2.76], [3.17, 6.62, 4.33], [0.76, 9.28, 3.6], [10.4, 2.32, 7.71], [6.4, 2.89, 9.15], [0.81, 0.7, 5.99], [0.74, 5.04, 6.62], [3.66, 3.85, 3.93], [6.04, 7.23, 4.37], [0.82, 3.16, 4.01], [1.12, 2.11, 10.21], [2.41, 5.61, 10.26], [6.61, 9.6, 10.22], [1.59, 10.23, 10.82], [7.88, 1.82, 7.37], [9.91, 10.17, 0.88], [9.69, 4.37, 5.19], [0.88, 7.57, 5.36], [6.06, 0.9, 0.68], [4.99, 5.6, 2.61], [9.38, 6.81, 7.45], [9.14, 10.84, 4.9], [3.09, 8.4, 9.76], [2.93, 10.35, 2.2], [10.46, 9.44, 6.7], [4.95, 8.38, 8.14], [8.16, 4.63, 7.37], [2.47, 5.61, 2.22], [7.56, 7.98, 8.41], [6.1, 9.62, 6.08], [8.39, 10.32, 7.9], [3.28, 6.36, 7.86], [4.32, 1.11, 3.67], [4.19, 7.74, 1.25], [0.36, 4.08, 1.45], [2.37, 9.29, 7.05], [0.44, 7.95, 8.99], [8.49, 6.93, 4.9], [3.15, 10.12, 4.85], [6.62, 6.49, 6.72], [5.54, 0.58, 8.22], [5.15, 9.46, 3.25], [8.18, 4.59, 2.72], [7.59, 5.81, 9.42], [0.22, 4.69, 9.17], [7.34, 1.93, 4.42], [0.99, 7.85, 1.47], [3.38, 3.13, 9.18], [10.83, 6.01, 3.57], [10.74, 10.61, 8.94], [2.18, 3.05, 6.91], [9.51, 2.13, 2.85], [9.2, 7.96, 10.41]], "Si": [[3.58, 5.35, 3.42], [3.93, 10.55, 3.48], [6.31, 1.97, 7.82], [2.6, 1.77, 9.65], [7.75, 4.84, 1.2], [4.02, 7.31, 8.97], [8.76, 1.18, 3.91], [7.05, 6.22, 5.17], [7.81, 6.25, 7.87]]}}, "density": {"method": "The volume that VASP's r²SCAN+rVV10 gave after the learned potential's quench.", "known_error": "It was 4% from the measured density (root mean square) in 45 oxide glasses and dense films.", "g_per_cm3": 7.03}, "thermal_conductivity": {"method": "Calculated by the harmonic theory of Allen and Feldman, in r²SCAN+rVV10 without spin, by our plane-wave PAW DFT code. That relaxed the cell's atoms again at its volume, to 0.003 eV/Å, and found its force constants by perturbation theory, at 500 eV and Γ. They were interpolated to 4×4×4 wavevectors, with the long-ranged forces of the Born charges. A mode's diffusivity sums its couplings to the others by the heat flux, and we gave that sum's delta function a Gaussian's standard deviation of 1.1 meV, which is four spacings of the lower half of the modes. The modes have Bose–Einstein statistics, and the structure is frozen at every temperature. Anharmonicity, the long free paths of sound waves, any electrons' heat and a film's interfaces are left out.", "known_error": "It usually reads low, and it failed its check on films. For about 55 bulk oxide glasses at room temperature, it gave a median 0.8 of the measured value, and 0.65 to 1.1 for eight in ten. About a quarter of those were measured as diffusivities, which we multiplied by our own heat capacities. For 19 oxide and nitride films the median was 0.8 too, but that range was 0.5 to 1.6, and it predicted the changes between one laboratory's films no better than assuming none. In–Zn and In–Ga–Zn oxides read 0.45 to 0.75, and no oxide of Hf or Zr could be checked. Other temperatures are nearly unchecked, and the cold values can be much lower still, as Si₃N₄'s was at 100 K.", "at_300_k_w_per_m_k": 0.678, "along_x_y_and_z_at_300_k_w_per_m_k": [0.631, 0.693, 0.709], "by_temperature_w_per_m_k": {"100 K": 0.353, "150 K": 0.473, "200 K": 0.563, "250 K": 0.629, "300 K": 0.678, "400 K": 0.74, "500 K": 0.776, "600 K": 0.798}}, "dielectric_response": {"method": "Perturbation theory in r²SCAN+rVV10 by our DFT code, on a shifted 2×2×2 mesh, with the ions' part from the harmonic modes at Γ. One soft mode can dominate that part in a cell.", "known_error": "These weren't themselves checked against measurements. In 356 oxide cells both constants were a median 2% above those of a method in VASP, whose static constant erred by about 25% against measured oxides. That one was 1.6 to 1.8 times too high for five of nine films with much La or Zr, and only 0.4 to 0.6 of the four highest measured constants, those of Nb₂O₅, SrTa₂O₆, LaLuO₃ and a bismuth borate.", "electronic_dielectric_constant": 3.8, "static_dielectric_constant": 16.3, "mean_born_charges_e": {"Hf": 4.78, "La": 4.23, "O": -2.28, "Si": 3.38}}, "run_times": ["r²SCAN+rVV10 relaxation, perturbation theory with a field and Allen–Feldman sums in our DFT code (101 atoms): 801 s on 16 vCPUs (AMD EPYC)."]}